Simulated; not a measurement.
{"material": "amorphous SiO₂/largely crystalline HfO₂ with an oxide layer of 75% Zr and 25% Al", "family": "dipole layers between amorphous silica and largely crystalline hafnia", "design": {"dopant": "Zr", "codopant": "Al", "share": 25}, "added_cations_1e14_per_cm2": {"Al": 1.81, "Zr": 5.44}, "method": "Learned potentials made this structure. NEP89 quenched the two films, and PET-MAD relaxed them, and then, with every mass set to 25 u, melted the middle of the stack at 5000 K, held it at 3200 K for 4.5 ps, cooled it to 1400 K in 9 ps and then to 100 K, and relaxed it. r²SCAN at 500 eV (PAW, Γ point, dipole correction) then relaxed it for up to 12 steps, towards 0.12 eV/Å. Atoms tagged 0 stayed where the potentials put them, and those tagged 2 moved as one body. The undoped stacks' and crystalline oxides' values were calculated beforehand in the DFT code, with the same PAW files. A threshold shift is the vacuum step of a blank, which is the same stack with a layer of HfO₂, less this stack's.", "check_against_measurements": "This method missed its check: for six elements, differences between mean shifts were 0.32 V off, where 0.25 was allowed and predicting no change gives 0.44. That supports a large change's direction, and not its size. The other quantities are unchecked. Measured with Al alone, in other stacks: +40 mV for each 10¹⁴/cm² (Suarez-Segovia et al., IEEE Electron Device Letters), and +0.12 V for 0.56 nm of its oxide (Zheng et al., IEEE Transactions on Electron Devices, 2022). No measured shift was compared for Zr.", "limits": "There is no silicon channel, gate metal or fixed charge, and the layer was put at the interface by hand. The potentials have no explicit long-range electrostatics. PET-MAD's energies favour large dipoles more than r²SCAN's do, so it probably exaggerates differences between layers. The slab's free faces can set its gap. The melt's height is fixed by an assumed volume for each oxide, which the added thickness mostly repeats.", "note": "This is one small glass. Its step scatters from glass to glass by 0.6 to 1.2 V, depending on the layer, so only the mean of many is a prediction. A state's shares are as the DFT code divides it among the atoms, and another division would give other shares.", "zero_of_the_shifts": "The blank only adds HfO₂ to HfO₂, which should shift nothing, yet its vacuum step lies 0.26 ± 0.05 V from that of the stack with no layer, for an unknown cause. So the zero of these shifts is unsure by about that much, and those from the blank were mostly more negative than the measured ones. This layer's mean shift is negative from the blank and positive from the stack with no layer, so the calculation doesn't show which way it moves a threshold.", "threshold_shift_of_all_cells_V": {"mean": -0.049, "standard_error": 0.066, "cells": 128, "mean_from_the_stack_with_no_layer": 0.216}, "r2SCAN": {"vacuum_step_hafnia_less_silica_eV": -0.802, "slab_gap_eV": 4.174, "highest_filled_state_shares": {"O": 0.95, "Si": 0.0, "Hf": 0.05, "Zr": 0.0, "Al": 0.0}, "lowest_empty_state_shares": {"O": 0.37, "Si": 0.02, "Hf": 0.11, "Zr": 0.5, "Al": 0.01}, "threshold_shift_V": -0.166, "largest_force_left_eV_per_angstrom": 0.067, "dopants": {"Al": {"effective_coordination_number": 3.98, "oxygen_bond_angstrom": 1.777, "share_of_its_oxygens_on_Si": 0.12, "share_of_its_oxygens_on_Hf": 0.62}, "Zr": {"effective_coordination_number": 4.69, "oxygen_bond_angstrom": 2.052, "share_of_its_oxygens_on_Si": 0.5, "share_of_its_oxygens_on_Hf": 0.54}}, "Si_O_Si_bridges": 41, "oxygens_on_one_Si": 15, "O_O_bonds": 0}, "structure_from_the_learned_potentials": {"cell_angstrom": [10.5, 10.5, 29.0], "elements": "O O O Si O O Si O O Si Si Si O O Si Si O Si O Si O Si Si Si O O Si O Si O O O Si Si O O Si O O Si O O Si O O O O O O O O O O Si O Si Si O O Si O O O O O O O O Si O O O O Hf Hf O O O O O O O O Hf Hf O O Hf O O O Hf O O O O Hf Hf O O O O Hf O Hf O O O Hf O Hf Hf O O O O O Hf Hf Hf O O O Hf Hf O O Hf O Hf O O O Hf O Hf O O O O Hf O Hf O O Zr O O O Zr O Al O O O Al O O Zr Zr O Zr O O Zr O O", "tags": "01101111001111000100001000001101110101111011110100001100111001111000101021211221222121121211111111222211122221221211122112212211122222112112221111111111111111111111111", "positions_angstrom": [[9.99, 1.163, 5.338], [6.873, 1.46, 10.747], [1.604, 4.794, 10.513], [6.334, 0.602, 7.128], [10.053, 8.28, 9.375], [8.123, 5.246, 13.854], [7.373, 3.839, 14.187], [3.952, 10.39, 9.768], [8.33, 4.993, 7.83], [7.31, 4.896, 9.094], [0.094, 1.601, 9.163], [4.469, 8.803, 9.859], [8.307, 9.684, 10.779], [0.237, 2.638, 10.392], [10.016, 8.405, 7.718], [2.273, 7.023, 6.948], [2.165, 5.665, 6.05], [6.691, 7.132, 10.931], [5.89, 4.426, 8.414], [10.462, 2.546, 6.127], [2.137, 4.033, 8.119], [7.879, 7.685, 5.904], [4.63, 5.02, 11.578], [8.198, 4.75, 6.214], [9.816, 9.944, 7.218], [5.176, 10.099, 6.576], [4.969, 8.501, 6.798], [7.59, 0.715, 6.109], [6.865, 2.959, 11.38], [7.04, 6.422, 9.534], [8.616, 7.689, 7.342], [5.822, 6.132, 11.849], [1.559, 3.26, 11.063], [9.375, 8.466, 10.856], [2.608, 6.528, 8.473], [7.692, 3.944, 10.342], [9.007, 10.452, 5.892], [4.815, 7.433, 15.476], [2.832, 2.349, 10.497], [7.765, 0.422, 9.873], [7.248, 8.554, 13.916], [3.49, 7.952, 6.353], [8.018, 8.639, 15.335], [8.28, 7.299, 11.508], [9.126, 1.062, 9.396], [8.688, 10.105, 15.596], [8.546, 9.016, 5.141], [1.516, 3.121, 12.67], [6.987, 0.029, 8.493], [0.841, 7.789, 6.997], [8.214, 6.169, 5.371], [1.482, 3.083, 5.766], [9.226, 7.539, 15.33], [5.692, 7.259, 17.001], [6.249, 7.796, 6.06], [5.566, 3.624, 7.015], [2.624, 5.131, 9.285], [10.237, 5.32, 16.503], [1.37, 0.57, 9.232], [2.477, 4.132, 6.534], [10.492, 2.224, 7.71], [7.015, 0.321, 18.101], [4.043, 5.174, 10.065], [3.221, 8.145, 10.712], [5.847, 8.507, 10.729], [5.664, 2.043, 7.328], [4.088, 3.887, 6.387], [4.992, 8.235, 8.386], [2.627, 0.732, 10.283], [6.736, 4.058, 5.967], [5.374, 3.562, 11.589], [9.41, 3.754, 5.784], [3.556, 0.457, 21.845], [8.654, 0.395, 19.45], [2.143, 5.714, 22.33], [8.17, 3.041, 15.428], [8.152, 4.122, 18.201], [8.764, 2.216, 23.81], [8.766, 9.211, 23.811], [7.544, 5.573, 20.252], [1.028, 0.465, 22.045], [6.279, 3.966, 22.045], [0.706, 9.215, 23.857], [9.788, 3.455, 16.875], [10.06, 0.464, 23.437], [7.575, 1.984, 20.117], [4.338, 7.836, 17.824], [2.144, 9.214, 22.331], [0.55, 5.771, 13.432], [8.765, 5.716, 23.812], [9.256, 1.335, 17.374], [9.348, 4.396, 19.793], [5.236, 3.369, 19.722], [9.236, 8.493, 18.183], [9.881, 6.237, 19.234], [6.009, 0.452, 15.157], [6.248, 4.904, 18.746], [5.719, 1.598, 18.97], [8.807, 7.459, 21.853], [3.514, 9.212, 23.803], [8.808, 0.46, 21.854], [0.705, 2.215, 23.858], [2.866, 7.841, 16.139], [7.639, 9.3, 20.24], [3.197, 7.273, 19.521], [6.28, 0.467, 22.045], [3.554, 3.961, 21.847], [1.026, 3.964, 22.042], [4.807, 7.464, 23.432], [2.074, 0.222, 11.735], [7.396, 9.215, 22.338], [2.142, 2.215, 22.33], [1.74, 0.627, 17.389], [5.953, 2.214, 23.858], [5.572, 5.542, 16.905], [0.114, 3.422, 18.704], [0.087, 0.253, 19.512], [4.807, 0.463, 23.431], [10.06, 3.964, 23.436], [0.144, 0.111, 16.196], [2.327, 2.287, 20.206], [1.029, 7.464, 22.044], [6.28, 7.466, 22.047], [3.27, 4.054, 19.685], [4.807, 3.964, 23.431], [5.954, 5.714, 23.859], [1.947, 7.017, 17.86], [8.241, 7.51, 19.6], [5.828, 3.932, 14.625], [7.394, 2.215, 22.337], [3.512, 2.212, 23.801], [3.514, 5.716, 23.802], [0.707, 5.713, 23.857], [10.059, 7.463, 23.436], [2.436, 9.115, 20.098], [10.459, 7.105, 17.328], [3.556, 7.46, 21.846], [3.407, 3.826, 17.751], [2.88, 5.342, 15.372], [8.804, 3.963, 21.854], [7.395, 5.715, 22.339], [5.954, 9.216, 23.858], [2.005, 0.472, 19.422], [2.129, 5.672, 20.211], [6.72, 6.98, 18.38], [9.395, 6.679, 13.434], [0.906, 8.707, 16.352], [6.816, 8.385, 16.411], [4.012, 0.721, 18.4], [4.285, 4.067, 15.975], [3.625, 9.706, 15.881], [2.286, 5.83, 13.78], [10.479, 8.316, 12.046], [0.454, 2.303, 15.575], [1.078, 0.079, 14.386], [3.398, 0.738, 16.712], [2.362, 7.613, 14.083], [5.942, 2.589, 17.267], [7.332, 1.284, 16.307], [5.32, 9.207, 14.494], [3.475, 5.233, 12.656], [2.344, 8.838, 12.376], [4.588, 5.788, 19.596], [4.109, 9.457, 13.017], [1.776, 1.881, 14.182], [7.566, 2.917, 12.84], [3.38, 2.073, 15.474]]}, "structure_after_r2SCAN": {"cell_angstrom": [10.5, 10.5, 29.0], "elements": "O O O Si O O Si O O Si Si Si O O Si Si O Si O Si O Si Si Si O O Si O Si O O O Si Si O O Si O O Si O O Si O O O O O O O O O O Si O Si Si O O Si O O O O O O O O Si O O O O Hf Hf O O O O O O O O Hf Hf O O Hf O O O Hf O O O O Hf Hf O O O O Hf O Hf O O O Hf O Hf Hf O O O O O Hf Hf Hf O O O Hf Hf O O Hf O Hf O O O Hf O Hf O O O O Hf O Hf O O Zr O O O Zr O Al O O O Al O O Zr Zr O Zr O O Zr O O", "tags": "01101111001111000100001000001101110101111011110100001100111001111000101021211221222121121211111111222211122221221211122112212211122222112112221111111111111111111111111", "positions_angstrom": [[9.99, 1.163, 5.338], [6.924, 1.416, 10.656], [1.626, 4.831, 10.507], [6.334, 0.602, 7.128], [10.085, 8.274, 9.352], [8.253, 5.104, 13.717], [7.611, 3.653, 14.028], [4.052, 10.445, 9.748], [8.33, 4.993, 7.83], [7.31, 4.896, 9.094], [0.158, 1.582, 9.153], [4.48, 8.826, 9.858], [8.288, 9.614, 10.76], [0.289, 2.647, 10.357], [10.016, 8.405, 7.718], [2.273, 7.023, 6.948], [2.165, 5.665, 6.05], [6.71, 7.107, 10.897], [5.89, 4.426, 8.414], [10.462, 2.546, 6.127], [2.137, 4.033, 8.119], [7.879, 7.685, 5.904], [4.73, 4.922, 11.518], [8.198, 4.75, 6.214], [9.816, 9.944, 7.218], [5.176, 10.099, 6.576], [4.969, 8.501, 6.798], [7.59, 0.715, 6.109], [6.992, 2.898, 11.281], [6.994, 6.418, 9.483], [8.616, 7.689, 7.342], [5.867, 6.082, 11.818], [1.607, 3.286, 11.022], [9.393, 8.431, 10.822], [2.608, 6.528, 8.473], [7.791, 3.925, 10.275], [9.007, 10.452, 5.892], [5.113, 7.197, 15.162], [2.905, 2.443, 10.392], [7.825, 0.366, 9.838], [7.545, 8.279, 13.718], [3.49, 7.952, 6.353], [8.253, 8.431, 15.17], [8.333, 7.212, 11.38], [9.237, 0.944, 9.425], [8.979, 9.874, 15.328], [8.546, 9.016, 5.141], [1.603, 3.088, 12.619], [6.987, 0.029, 8.493], [0.841, 7.789, 6.997], [8.214, 6.169, 5.371], [1.482, 3.083, 5.766], [9.423, 7.291, 15.212], [5.971, 6.981, 16.685], [6.249, 7.796, 6.06], [5.566, 3.624, 7.015], [2.646, 5.133, 9.275], [10.612, 5.048, 16.189], [1.465, 0.588, 9.235], [2.477, 4.132, 6.534], [10.492, 2.224, 7.71], [7.334, 0.037, 17.777], [4.072, 5.163, 10.048], [3.188, 8.237, 10.666], [5.848, 8.475, 10.739], [5.664, 2.043, 7.328], [4.088, 3.887, 6.387], [4.992, 8.235, 8.386], [2.749, 0.815, 10.244], [6.736, 4.058, 5.967], [5.508, 3.495, 11.486], [9.41, 3.754, 5.784], [3.868, 0.148, 21.49], [8.983, 0.066, 19.114], [2.455, 5.405, 21.975], [8.481, 2.844, 15.184], [8.529, 3.838, 17.83], [9.076, 1.906, 23.455], [9.078, 8.902, 23.456], [7.828, 5.238, 19.886], [1.34, 0.155, 21.69], [6.591, 3.656, 21.69], [1.018, 8.906, 23.502], [10.173, 3.179, 16.547], [10.372, 0.154, 23.082], [7.924, 1.695, 19.773], [4.652, 7.558, 17.546], [2.456, 8.905, 21.975], [0.666, 5.722, 13.235], [9.077, 5.406, 23.457], [9.582, 1.087, 17.081], [9.667, 4.094, 19.448], [5.537, 3.053, 19.415], [9.507, 8.237, 17.888], [10.169, 5.957, 18.912], [6.334, 0.243, 14.868], [6.565, 4.525, 18.337], [6.048, 1.284, 18.697], [9.119, 7.149, 21.498], [3.826, 8.903, 23.448], [9.12, 0.15, 21.499], [1.017, 1.906, 23.503], [3.159, 7.57, 15.915], [7.915, 8.991, 19.899], [3.528, 6.964, 19.23], [6.592, 0.157, 21.69], [3.866, 3.652, 21.492], [1.338, 3.655, 21.687], [5.119, 7.155, 23.077], [2.266, 0.404, 11.76], [7.708, 8.906, 21.983], [2.454, 1.906, 21.975], [2.05, 0.375, 17.062], [6.265, 1.905, 23.503], [5.788, 5.265, 16.563], [0.486, 3.168, 18.378], [0.417, -0.069, 19.135], [5.119, 0.154, 23.075], [10.372, 3.654, 23.081], [0.453, -0.153, 15.907], [2.629, 1.987, 19.864], [1.341, 7.154, 21.689], [6.592, 7.156, 21.692], [3.589, 3.744, 19.345], [5.119, 3.655, 23.076], [6.266, 5.405, 23.504], [2.233, 6.787, 17.623], [8.51, 7.197, 19.261], [6.055, 3.653, 14.42], [7.706, 1.906, 21.982], [3.824, 1.903, 23.446], [3.826, 5.406, 23.447], [1.019, 5.404, 23.502], [10.371, 7.154, 23.081], [2.765, 8.822, 19.768], [10.755, 6.836, 17.052], [3.868, 7.151, 21.49], [3.718, 3.488, 17.39], [3.029, 5.321, 15.243], [9.116, 3.653, 21.499], [7.707, 5.406, 21.984], [6.266, 8.907, 23.503], [2.339, 0.171, 19.089], [2.448, 5.357, 19.873], [7.067, 6.611, 17.972], [9.472, 6.569, 13.272], [1.205, 8.43, 16.074], [7.014, 8.235, 16.192], [4.324, 0.486, 18.062], [4.429, 3.91, 15.614], [3.95, 9.463, 15.643], [2.378, 5.687, 13.621], [10.503, 8.305, 11.993], [0.732, 1.906, 15.191], [1.41, -0.326, 14.067], [3.692, 0.532, 16.386], [2.604, 7.45, 13.846], [6.346, 2.368, 17.067], [7.662, 1.07, 16.038], [5.55, 9.035, 14.244], [3.618, 4.949, 12.651], [2.372, 8.88, 12.432], [4.9, 5.45, 19.204], [4.207, 9.459, 12.907], [2.09, 1.532, 13.754], [7.8, 2.779, 12.662], [3.625, 1.837, 15.106]]}, "run_times": ["melt and quench of 2 cells with the learned potential PET-MAD, 64 runs (167 atoms): 2,811 to 7,148 s each on 4 vCPUs (AMD EPYC, Intel Xeon).", "r²SCAN relaxation, 128 runs (167 atoms): 130 to 963 s each on 16 vCPUs (AMD EPYC, Intel Xeon).", "HSE06 single point, 4 runs (167 atoms): 444 to 1,041 s each on 16 vCPUs (AMD EPYC, Intel Xeon)."]}